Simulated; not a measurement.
{"formula": "BaZr(PO4)2", "space_group": "C2/m", "property": "Seebeck coefficient against doping and temperature", "of": {"carriers": "holes"}, "method": {"name": "Boltzmann equation at a constant relaxation time, on r²SCAN's bands with spin–orbit coupling", "program": "The DFT code and BoltzTraP2 26.3.1"}, "notes": ["BoltzTraP2 interpolated the bands from 259 k-points that symmetry leaves distinct, and misses further points near the edges by about 1 meV.", "Each mass is that of one parabolic band with as many holes and the same conductivity or Seebeck coefficient.", "While one sign of carrier conducts, the coefficient depends on how the relaxation time changes with energy, and not on its length. The second set of values has scattering in proportion to the density of states, which in doped crystals missed measurements by more, nearly always falling short, and sometimes had the wrong sign.", "Doping only moves the Fermi level in the static crystal's bands, which is crude at 10²¹ per cm³. Phonon drag and polarons are left out, and whether the crystal can be so doped or so heated isn't calculated.", "The remaining notes are on the crystal's structure and ground state.", "The gap in r²SCAN is typically 20 to 30% too narrow, by our tests."], "caution": "Some of these results are doubtful; see the notes after them.", "values": {"net_doping_per_cm3": [1e+18, 1e+19, 1e+20, 1e+21], "seebeck_coefficient_microvolt_per_K": {"300 K": [723, 524, 326, 133], "600 K": [791, 592, 394, 199], "900 K": [835, 637, 438, 243]}, "seebeck_coefficient_with_scattering_by_density_of_states_microvolt_per_K": {"300 K": [693, 495, 299, 111], "600 K": [754, 555, 357, 159], "900 K": [793, 594, 396, 198]}, "seebeck_coefficient_by_axis_microvolt_per_K": {"best conducting": {"300 K": [720, 522, 324, 131], "600 K": [781, 582, 384, 187], "900 K": [819, 620, 422, 225]}, "second": {"300 K": [723, 524, 326, 129], "600 K": [786, 587, 389, 194], "900 K": [833, 634, 436, 241]}, "third": {"300 K": [798, 601, 408, 260], "600 K": [938, 739, 541, 338], "900 K": [940, 742, 543, 340]}}, "conductivity_over_relaxation_time_1e18_per_ohm_m_s": {"300 K": [0.0085, 0.085, 0.84, 7.9], "600 K": [0.0067, 0.067, 0.66, 6.2], "900 K": [0.0051, 0.051, 0.51, 4.8]}, "conductivity_over_relaxation_time_by_axis_1e18_per_ohm_m_s": {"best conducting": {"300 K": [0.015, 0.15, 1.5, 14], "600 K": [0.012, 0.12, 1.2, 11], "900 K": [0.0084, 0.084, 0.83, 7.7]}, "second": {"300 K": [0.0096, 0.096, 0.95, 9.0], "600 K": [0.0074, 0.074, 0.73, 6.7], "900 K": [0.0055, 0.055, 0.55, 5.1]}, "third": {"300 K": [0.00044, 0.0044, 0.044, 0.51], "600 K": [0.001, 0.01, 0.1, 1.2], "900 K": [0.0014, 0.014, 0.14, 1.5]}}, "fermi_level_below_the_valence_band_top_eV": {"300 K": [-0.16, -0.1, -0.04, 0.04], "600 K": [-0.37, -0.25, -0.13, 0.0], "900 K": [-0.61, -0.43, -0.25, -0.06]}, "conductivity_mass_in_electron_masses": {"300 K": [3.3, 3.3, 3.4, 3.6], "600 K": [4.2, 4.2, 4.3, 4.6], "900 K": [5.5, 5.5, 5.5, 5.9]}, "seebeck_mass_in_electron_masses": {"300 K": [5.9, 5.9, 5.8, 5.2], "600 K": [5.0, 5.0, 5.0, 4.8], "900 K": [4.7, 4.7, 4.7, 4.6]}, "highest_power_factor_over_relaxation_time_1e10_W_per_m_K2_s": {"300 K": 15, "600 K": 25, "900 K": 28}, "doping_at_that_power_factor_per_cm3": {"300 K": 6e+20, "600 K": 1e+21, "900 K": 1e+21}, "seebeck_coefficient_at_that_power_factor_microvolt_per_K": {"300 K": 174, "600 K": 199, "900 K": 243}, "gap_of_these_bands_eV": 4.97}, "structure": {"cell": {"a": 8.564, "b": 5.334, "c": 7.911, "beta": 93.41}, "sites": [["Ba", "2a", 0, 0, 0], ["Zr", "2c", 0, 0, 0.5], ["P", "4i", 0.3638, 0, 0.7209], ["O", "4i", 0.2287, 0, 0.5846], ["O", "4i", 0.3125, 0, 0.9003], ["O", "8j", 0.0351, 0.2645, 0.3093]], "relaxed_in": "r²SCAN", "starting_structure": "a calculated one from the Materials Project"}, "ground_state": {"method": "r²SCAN", "program": "dft", "energy_above_hull_meV_per_atom": 0, "magnetic_order": "none"}, "notes_on_the_results": {"notes": ["The bands have a gap of 4.97 eV, against a gap of 4.97 eV without spin–orbit coupling.", "Within 0.3 eV of their top, the valence bands have maxima at the zone-boundary point k = (0, 0, 0.5) (one valley), at Γ (one valley, 0.14 eV lower), at the zone-boundary point k = (1, 0, 0) (one valley, 0.15 eV lower) and at Γ (one valley, 0.26 eV lower). Here k is in the reciprocal axes of the conventional cell. Valleys with a barrier of under 15 meV between them count as one.", "The values without an axis are for grains of all orientations side by side. In so low a symmetry the axes are the conductivity's principal ones, which are found anew at each doping and temperature. It can conduct under 5% as well along the third as it does at best, so the coefficient there is of little use.", "The highest power factor is sought among the dopings of 10¹⁷ to 10²¹ per cm³ that give the coefficient the carriers' own sign, and leave the Fermi level within 0.5 eV of the gap. At 600 and 900 K it is still rising at one of those limits."], "on_the_method": {"known_error": "In our only tests with gaps over 1 eV in r²SCAN, on three oxides and TiCoSb, whose gaps reach 2.2 eV, it fell short of all 14 measured coefficients, typically by a third."}}, "run_times": {"this_property": ["r²SCAN+SOC single point with band energies, 2 runs (12 atoms, 48 k-points): 19 s (bands at 72 k-points) and 36 s (bands at 219 k-points) on 16 vCPUs (AMD EPYC).", "BoltzTraP2, band interpolation and Boltzmann transport (12 atoms, 9 bands, 259 irreducible k-points): 4 s on 4 vCPUs (AMD EPYC).", "BoltzTraP2, band interpolation and search for valleys (12 atoms, 9 bands, 259 irreducible k-points): 2 s on 4 vCPUs (AMD EPYC).", "Together these used 15 vCPU-minutes."]}}